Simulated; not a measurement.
{"formula": "Ni5GaP2", "space_group": "Immm", "property": "orbital make-up of the electronic states", "method": {"name": "r²SCAN, with Löwdin's projections of the states", "program": "our DFT code", "known_error": "In our tests on 61 crystals, our DFT code and VASP agreed within 0.05 eV on a centre and 1 point on a share nine times in ten, but another choice of orbitals often changes a share by 10 to 60% of itself, and typically moves a centre by 0.1 eV, or by 0.3 for an early metal's d and 0.7 for a metal's p."}, "notes": ["Our DFT code projects the states on free atoms' orbitals, made orthogonal by Löwdin's method, and our own script averages over energy, so counts and shares are approximate.", "A shell's centre is the mean energy of the middle 80% of its filled states, over all its element's atoms, and its marks are the means around their 10% and 90% points. Its count includes its share of the bonds, so a formally empty shell has one too.", "Energies are from the Fermi level, and states are counted down to −12 eV, or −17 for Ga 4s, Ga 4p and P 3p. A shell may have gaps between its marks, so its centre is a mean and needn't be a level. Weight in a distant band can pull a mark far out, and the centre too.", "Densities of states are of both spins, and are converged to about 5%, except beside narrow peaks and in dips. Those at the Fermi level are averaged over about 0.1 eV, so beside a steep edge they take in its tail.", "The rest of the states lies in shells that aren't named, such as most elements' outer s, or in no orbital, as between the atoms. Most metals' empty p shells aren't projected on, so their neighbours' counts and shares take in part of that weight."], "caution": "The crystal's structure or ground state is in some doubt; see the notes after the results.", "values": {"filled_shells": {"Ni 3d": {"electrons_per_atom": 8.8, "centre_eV": -2.36, "lower_mark_eV": -4.5, "upper_mark_eV": -0.9}, "Ga 4s": {"electrons_per_atom": 1.4, "centre_eV": -7.24, "lower_mark_eV": -9.2, "upper_mark_eV": -2.8}, "Ga 4p": {"electrons_per_atom": 2.4, "centre_eV": -4.07, "lower_mark_eV": -8.5, "upper_mark_eV": -1.3}, "P 3p": {"electrons_per_atom": 3.7, "centre_eV": -5.33, "lower_mark_eV": -7.5, "upper_mark_eV": -1.7}}, "states_at_the_fermi_level_per_eV_per_atom": 0.55, "mean_states_per_eV_per_atom_in_ranges_from_the_fermi_level": {"−1.5 to 0 eV": 1.04, "−0.3 to 0 eV": 0.62, "0 to 0.3 eV": 0.5, "0 to 1.5 eV": 0.38}, "shares_at_the_fermi_level_percent": {"Ni 3d": 66, "P 3p": 18, "Ga 4p": 6, "Ga 4s": 2, "the rest": 8}, "states_at_the_fermi_level_per_eV_per_atom_of_its_element": {"Ni 3d": 0.58, "Ga 4s": 0.088, "Ga 4p": 0.27, "P 3p": 0.39}}, "structure": {"cell": {"a": 3.498, "b": 5.054, "c": 10.657}, "sites": [["Ni", "2a", 0, 0, 0], ["Ni", "8l", 0, 0.253, 0.3713], ["Ga", "2d", 0.5, 0, 0.5], ["P", "4i", 0, 0, 0.205]], "relaxed_in": "r²SCAN", "starting_structure": "a calculated one from the Alexandria database"}, "ground_state": {"method": "r²SCAN", "program": "our DFT code", "energy_above_hull_meV_per_atom": 59, "magnetic_order": "none"}, "notes_on_the_results": {"notes": ["Within 1.5 eV of the Fermi level the density of states, per eV and atom and averaged over about 0.1 eV, is highest (2.26) at −1.25 eV. Within 1.5 eV of the Fermi level it is lowest (0.24) at +1.35 eV.", "The remaining notes are on the crystal's structure and ground state.", "The crystal's relaxation moved far from the starting structure."]}, "run_times": {"this_property": ["Our DFT code, r²SCAN single point with density of states (8 atoms, 11×11×11 k-mesh, 20×20×20 k-mesh for the density of states): 41 s on 16 vCPUs (Intel Xeon)."]}}